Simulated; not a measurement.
{"formula": "Li3BiO(OH)4·2H2O", "space_group": "P-1", "property": "refractive index and optical absorption", "method": {"name": "r²SCAN with spin–orbit coupling, by independent particles, with the shift that would give HSE06's gap without the coupling, and without excitons, local fields or phonons", "program": "dft", "known_error": "In our tests it missed 15 measured gaps of compounds of Tl, Pb or Bi by 0.4 eV on average, mostly too low, and eight refractive indices were 4% too high."}, "notes": ["Each transition is smeared by 0.1 eV, which limits how well an onset is placed.", "Local fields would lower the index and the absorption most for light polarised perpendicular to its layers. In our tests on four layered semiconductors, that index less the one within the layers was 0.2 to 0.6 too high, so a large birefringence may be half the real one, and a small one many times too small or of the wrong sign.", "The remaining notes are on the crystal's structure and ground state.", "Without spin–orbit coupling, a wide gap in r²SCAN+rVV10 of an oxide of Bi is typically within about 10% of the measured edge of absorption.", "With spin–orbit coupling a gap in r²SCAN+rVV10 is usually too narrow, so it needn't be nearer the real one than the gap without."], "caution": "The crystal's structure or ground state is in some doubt; see the notes after the results.", "values": {"refractive_index_at_long_wavelengths": 1.76, "electronic_permittivity": 3.08, "refractive_index_at_589_nm": 1.79, "refractive_index_at_589_nm_by_polarisation": {"at 15° from c": 1.75, "at 15° from a": 1.79, "at 19° from b": 1.82}, "birefringence_at_long_wavelengths": 0.064, "birefringence_at_589_nm": 0.074, "abbe_number": 34, "onset_of_direct_absorption_at_1_per_μm_eV": 5.27, "onset_above_band_gap_eV": 0.12, "onset_of_direct_absorption_at_10_per_μm_eV": 5.33, "direct_absorption_at_589_nm_per_μm": 0, "efficiency_of_an_ideal_solar_cell_0.5_μm_thick_by_direct_absorption_percent": 0.0}, "structure": {"cell": {"a": 6.268, "b": 6.856, "c": 7.814, "alpha": 88.69, "beta": 92.2, "gamma": 65.59}, "sites": [["Li", "2i", 0.0185, 0.155, 0.3825], ["Li", "2i", 0.1956, 0.3781, 0.5997], ["Li", "2i", 0.3321, 0.6294, 0.3765], ["Bi", "2i", 0.4661, 0.8855, 0.6862], ["O", "2i", 0.0812, 0.1237, 0.6315], ["O", "2i", 0.0967, 0.1213, 0.1216], ["O", "2i", 0.164, 0.3977, 0.3579], ["O", "2i", 0.2526, 0.6941, 0.1031], ["O", "2i", 0.2484, 0.3768, 0.9203], ["O", "2i", 0.3203, 0.6177, 0.6425], ["O", "2i", 0.4464, 0.8562, 0.4196], ["H", "2i", -0.0033, 0.8304, 0.2625], ["H", "2i", 0.0491, 0.8139, 0.9564], ["H", "2i", 0.1598, 0.963, 0.1125], ["H", "2i", 0.0986, 0.4445, 0.2427], ["H", "2i", 0.2089, 0.2757, -0.0117], ["H", "2i", 0.2445, 0.4923, -0.0002], ["H", "2i", 0.3189, 0.5627, 0.757], ["H", "2i", 0.4076, 0.6875, 0.0839]], "relaxed_in": "r²SCAN+rVV10", "starting_structure": "a calculated one from the Alexandria database"}, "ground_state": {"method": "r²SCAN+rVV10", "program": "dft", "energy_above_hull_meV_per_atom": 22, "magnetic_order": "none"}, "notes_on_the_results": {"notes": ["Every transition is moved up by 0.81 eV, which without the coupling would make the least direct gap 5.65 eV, as in HSE06. The coupling narrows r²SCAN's least direct gap by 0.37 eV, to 4.46 eV, which the shift makes 5.27 eV. It narrows r²SCAN's band gap by 0.36 eV, and the same change turns the 5.52 eV in HSE06 into 5.16 eV.", "The polarisations' onsets lie close together: their spread, from where one reaches 1 per μm to where all do, is 0.06 eV.", "Up to 12 eV, the mean ε₂, smoothed by 0.1 eV, has peaks of 2.8 at 5.9 eV and 3.2 at 7.4 eV.", "Without the coupling, by the same functional and shift, absorption would reach 1 per μm at 5.65 eV, which is 0.13 eV above its band gap of 5.52 eV; the index at 589 nm would be 1.77; the Abbe number would be 37.7; a film's efficiency would be 0.0%.", "The remaining notes are on the crystal's structure and ground state.", "The crystal's relaxation moved far from the starting structure."]}, "run_times": {"this_property": ["r²SCAN single point, 2 runs (38 atoms): 10 s (48 k-points) and 20 s (144 k-points) on 16 vCPUs (Intel Xeon).", "r²SCAN single point with band energies, 4 runs (38 atoms, 48 k-points): from 11 s (bands at 30 k-points) to 42 s (bands at 125 k-points) on 16 vCPUs (Intel Xeon), summing to 83 s.", "HSE06 single point with band energies (38 atoms, 3×3×3 k-mesh, bands at 10 k-points): 47 s on 16 vCPUs (Intel Xeon).", "r²SCAN+SOC single point with band energies (38 atoms, 48 k-points, with a search for the band edges over many further k-points): 30 s on 16 vCPUs (Intel Xeon).", "r²SCAN+SOC single point with independent-particle optics (38 atoms, 60 k-points, 480-point k-mesh for the optics, 312 bands): 12 min on 16 vCPUs (Intel Xeon).", "r²SCAN single point with independent-particle optics, 2 runs (38 atoms, 60 k-points, 156 bands): 58 s (k·p interpolation between the k-points) and 82 s (480-point k-mesh for the optics) on 16 vCPUs (Intel Xeon).", "Together these used 4.7 vCPU-hours."]}}